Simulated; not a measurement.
{"formula": "Mg2Co5InB2", "space_group": "P4/mbm", "property": "altermagnetism and spin splitting", "method": {"name": "r²SCAN", "program": "The DFT code and BoltzTraP2 26.3.1", "known_error": "Its classing of a given order agreed with a second analysis for all 137 antiferromagnets in our tests, and r²SCAN overstated the largest splitting by 40% in the one metal that we set against photoemission (Yang et al., arXiv:2405.12575)."}, "notes": ["The remaining notes are on the crystal's structure and ground state.", "r²SCAN puts the magnetic metals Cr, Fe and Co too low in energy beside many of their compounds, so one that has been made can seem unstable, most of all where that element is among its competing phases.", "r²SCAN can give a metal moments that are too large, or that the real one lacks, and can choose the wrong order."], "caution": "The crystal's structure or ground state is in some doubt; see the notes after the results.", "values": {"is_altermagnet": true, "largest_spin_moment_within_a_sphere_μB": 0.66, "wave_type": "d", "mean_splitting_in_the_top_1_eV_of_filled_states_eV": 0.018, "mean_splitting_in_the_bottom_1_eV_of_empty_states_eV": 0.042, "largest_splitting_in_those_filled_states_eV": 0.167, "largest_spin_polarisation_of_a_current_percent": 36, "is_clearly_below_other_sorts_of_order": false, "best_other_order_less_best_altermagnet_meV_per_magnetic_atom": 0.0}, "structure": {"cell": {"a": 8.933, "c": 2.884}, "sites": [["Mg", "4g", 0.1775, 0.6775, 0], ["Co", "2c", 0, 0.5, 0.5], ["Co", "8j", 0.0693, 0.2327, 0.5], ["In", "2a", 0, 0, 0], ["B", "4g", 0.3805, 0.8805, 0]], "relaxed_in": "r²SCAN", "starting_structure": "a calculated one from the Alexandria database"}, "ground_state": {"method": "r²SCAN", "program": "dft", "energy_above_hull_meV_per_atom": 76, "magnetic_order": "antiferromagnetic", "kind_of_order_is_decided_in_this_method": false}, "notes_on_the_results": {"notes": ["In the calculated order, spins are opposed in all of the Co1–Co2 pairs at 2.47 Å and in none of the Co2–Co2 pairs at 2.50 Å. An element's sites are numbered as they come in the structure. The real crystal's pattern can be another.", "It is an altermagnet, of d-wave type. No translation or inversion takes one spin's atoms to the other's, but a fourfold rotation does. So the two spins' bands are split, with a sign that changes across two surfaces through Γ. Of the orders that were searched, the best that isn't an altermagnet lies within 4 meV per Co of it, which is too close to rank. An order that alternates from cell to cell is no altermagnet. For each of the 5 distinct ways to double the cell, the one that is most like this order was also run, with no atom moved from this order's own relaxed structure. The lowest of those, which alternates across the (100) planes, lies within 4 meV per Co of it, which is too close to rank. The energy that is given for the best other order counts the lowest of the doubled cells too.", "The splittings leave out spin–orbit coupling, and are between each band and the same band of the other spin at its k-point. A mean splitting is over a mesh of 1,009 k-points that is skewed to keep off the planes where symmetry allows no splitting. The largest splitting found in the top 1 eV of the filled states is 0.17 eV, between −1.09 and −0.92 eV from the Fermi level, at a point near k = (0.25, 0.25, 0.5). Bands are paired in order of energy, which understates a splitting where they cross. By BoltzTraP2, at 300 K and with one relaxation time for both spins, a current is polarised by up to 36%, one way along [1 1 0] and the other way along [1 −1 0]. Here k is in the reciprocal axes of the conventional cell.", "The remaining notes are on the crystal's structure and ground state.", "The magnetic order is undecided, since the lowest states are too close to rank with confidence."]}, "run_times": {"this_property": ["r²SCAN single point with band energies, 2 runs (20 atoms, 384 k-points, bands at 252 k-points, spin-polarised): 59 s to 3.1 min each on 16 vCPUs.", "BoltzTraP2, band interpolation and Boltzmann transport for one spin (20 atoms, 15 bands, 175 irreducible k-points): 2 s on 16 vCPUs (AMD EPYC).", "r²SCAN single point, 9 runs (spin-polarised): from 30 s (20 atoms, 320 k-points) to 2.9 min (40 atoms, 160 k-points) on 16 vCPUs, summing to 15 min.", "Together these used 5.0 vCPU-hours."]}}